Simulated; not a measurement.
{"formula": "MnNi9Cu2", "space_group": "P4/mmm", "property": "plasma frequency and Fermi velocity", "method": {"name": "r²SCAN", "program": "The DFT code and BoltzTraP2 26.3.1", "known_error": "In our tests on 28 metals, its plasma frequencies missed the measured ones by 13% in the median and were mostly too high, most of all in the magnets Fe and FeSn, at 1.7 and 2.6 times the measured."}, "notes": ["BoltzTraP2 interpolated the bands from 6669 irreducible k-points. The sums over the Fermi surface are at 300 K, without spin–orbit coupling. The plasma frequency is Drude's, unscreened. All electrons are taken to have one mean free path λ, which isn't calculated. Correlations that make electrons heavier are left out.", "These are the figures of the magnetic order that is given, and can change much with that order.", "The remaining notes are on the crystal's structure and ground state.", "r²SCAN can give a metal moments that are too large, or that the real one lacks, and can choose the wrong order."], "structure": {"cell": {"a": 3.514, "c": 10.547}, "sites": [["Mn", "1a", 0, 0, 0], ["Ni", "1c", 0.5, 0.5, 0], ["Ni", "2e", 0, 0.5, 0.5], ["Ni", "2h", 0.5, 0.5, 0.3345], ["Ni", "4i", 0, 0.5, 0.1698], ["Cu", "2g", 0, 0, 0.3357]], "relaxed_in": "r²SCAN", "starting_structure": "a calculated one from the Alexandria database"}, "values": {"plasma_frequency_eV": 5.25, "rms_fermi_velocity_1e5_m_per_s": 4.08, "resistivity_times_mean_free_path_1e-16_ohm_m2": 9.1, "lowest_plasma_frequency_eV": 5.19, "highest_plasma_frequency_eV": 5.27, "resistivity_times_mean_free_path_along_best_axis_1e-16_ohm_m2": 8.92, "resistivity_times_mean_free_path_along_worst_axis_1e-16_ohm_m2": 9.48, "spin_polarisation_of_current_percent": 53}, "ground_state": {"method": "r²SCAN", "program": "dft", "energy_above_hull_meV_per_atom": 38, "magnetic_order": "ferromagnetic"}, "notes_on_the_results": {"notes": ["The plasma frequency is 5.27 eV in the ab plane and 5.19 along c, with a root mean square of 5.25.", "The resistivity times λ is 8.92 × 10⁻¹⁶ Ω m² in the ab plane and 9.48 along c, with a harmonic mean of 9.10.", "The mean plasma frequency is 4.59 eV for the majority spin and 2.55 eV for the minority spin, which add in squares. In these sums the two spins have 0.17 and 0.51 states per eV and atom, with root-mean-square velocities of 7.11 and 2.29 × 10⁵ m/s. With one relaxation time, the current's spin polarisation is 53%, in favour of the majority spin."]}, "run_times": {"this_property": ["r²SCAN single point with band energies, 42 runs (12 atoms, 726 k-points, spin-polarised): from 19 s (bands at 185 k-points) to 67 s (bands at 245 k-points) on 16 vCPUs, summing to 26 min.", "BoltzTraP2, band interpolation and Boltzmann transport, 5 runs (12 atoms, 25 bands): from 26 s (72 irreducible k-points) to 80 s (2,464 irreducible k-points) on 4 vCPUs (AMD EPYC), summing to 3.5 min.", "BoltzTraP2, band interpolation and Boltzmann transport (12 atoms, 25 bands, 6,669 irreducible k-points): 5.0 min on 32 vCPUs (Intel Xeon).", "Together these used 9.9 vCPU-hours."]}}